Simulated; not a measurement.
{"formula": "AgBiIn4S8", "space_group": "R3m", "property": "effective masses", "method": {"name": "r²SCAN without spin–orbit coupling or phonons, as the bare bands' conductivity masses, averaged over each edge's carriers at 300 K", "program": "The DFT code and BoltzTraP2 26.3.1"}, "notes": ["A carrier's mass is the harmonic mean over directions.", "The distance to the next band is the least at one k-point, among the states within 0.1 eV of the edge.", "Spin–orbit coupling on its heavy atoms can change the masses markedly.", "Coordinates of k are in the reciprocal axes of the conventional cell.", "The remaining notes are on the crystal's structure and ground state.", "r²SCAN puts Cu's and Ag's filled d levels too high, so such a compound's gap is typically 0.6 to 1.1 eV too narrow, and can close."], "caution": "Some of these results are doubtful; see the notes after them.", "values": {"electron_mass_mₑ": 0.24, "electron_masses_by_direction_mₑ": {"in the ab plane": 0.25, "along c": 0.21}, "electron_density_of_states_mass_mₑ": 0.24, "effective_density_of_conduction_states_at_300_K_per_cm3": 2.9e+18, "conduction_bottom_at": "Γ", "distance_to_the_next_conduction_band_eV": 1.09, "hole_mass_mₑ": 1.4, "hole_masses_by_direction_mₑ": {"in the ab plane": 1.7, "along c": 0.97}, "hole_density_of_states_mass_mₑ": 6.2, "effective_density_of_valence_states_at_300_K_per_cm3": 3.9e+20, "valence_top_at": "near k = (0.21, 0.21, 1.5)", "distance_to_the_next_valence_band_eV": 0.28}, "structure": {"cell": {"a": 7.782, "c": 19.203}, "sites": [["Ag", "3a", 0, 0, 0], ["Bi", "3a", 0, 0, 0.3663], ["In", "3a", 0, 0, 0.7494], ["In", "9b", 0.1595, 0.8405, 0.2069], ["S", "3a", 0, 0, 0.1308], ["S", "3a", 0, 0, 0.6152], ["S", "9b", 0.1611, 0.8389, 0.4648], ["S", "9b", 0.1732, 0.8268, 0.9487]], "relaxed_in": "r²SCAN", "starting_structure": "a calculated one from the Alexandria database"}, "ground_state": {"method": "r²SCAN", "program": "dft", "energy_above_hull_meV_per_atom": 22, "magnetic_order": "none"}, "notes_on_the_results": {"notes": ["The valence band comes within 0.02 eV of its top at a point near k = (0.05, 0.37, 1.32) too.", "The gap of these bands, 0.36 eV, is well under HSE06's with spin–orbit coupling, 0.65, so a light band's mass is probably too light."], "on_the_method": {"known_error": "These bands' gap is far from HSE06's, which our tests don't cover, and a light band's mass can then be off by a factor of two or more."}}, "run_times": {"this_property": ["r²SCAN single point with band energies, 2 runs (14 atoms, 4×4×4 k-mesh): 16 s (bands at 1 k-point) and 25 s (bands at 28 k-points) on 4 vCPUs (AMD EPYC).", "r²SCAN single point with band energies, 5 runs (14 atoms, 4×4×4 k-mesh): from 14 s (bands at 41 k-points) to 39 s (bands at 320 k-points) on 16 vCPUs (AMD EPYC), summing to 2.2 min.", "BoltzTraP2, band interpolation and Boltzmann transport (14 atoms, 4 bands, 466 irreducible k-points): 14 s on 4 vCPUs (AMD EPYC).", "Together these used 39 vCPU-minutes."]}}